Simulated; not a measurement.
{"formula": "Ca2Sb2O7", "space_group": "Imma", "property": "band gap under pressure", "method": {"name": "r²SCAN, from cells of slightly less and more volume with the shape and atoms relaxed, at 0 K", "program": "dft", "known_error": "In our tests of r²SCAN on nine mostly stiff crystals without moments, the gap's dE/d ln V was on average 1.0 eV from the measured one and its dE/dP 7 meV per GPa, though a soft crystal's error per GPa can be many times that."}, "notes": ["The slopes leave out spin–orbit coupling, which can change them.", "The remaining notes are on the crystal's structure and ground state.", "The gap in r²SCAN is typically 20 to 30% too narrow, by our tests."], "caution": "The crystal's structure or ground state is in some doubt; see the notes after the results.", "values": {"gap_slope_with_pressure_meV_per_GPa": 54.6, "gap_slope_with_log_volume_eV": -8.48, "least_direct_gap_slope_with_log_volume_eV": -8.67, "hydrostatic_bulk_modulus_GPa": 155}, "measured": ["Measured: bulk modulus 154.6 GPa (295 K, high-pressure X-ray diffraction to 9.23 GPa)."], "structure": {"cell": {"a": 7.314, "b": 10.228, "c": 7.479}, "sites": [["Ca", "4a", 0, 0, 0], ["Ca", "4c", 0.25, 0.25, 0.25], ["Sb", "4b", 0, 0, 0.5], ["Sb", "4d", 0.25, 0.25, 0.75], ["O", "4e", 0, 0.25, 0.8472], ["O", "8h", 0, 0.0938, 0.2713], ["O", "16j", 0.2086, 0.1182, 0.5634]], "relaxed_in": "r²SCAN", "starting_structure": "a calculated one from the Materials Project"}, "ground_state": {"method": "r²SCAN", "program": "dft", "energy_above_hull_meV_per_atom": 0, "band_gap_eV": 2.73, "band_gap_with_spin_orbit_eV": 2.74, "magnetic_order": "none"}, "notes_on_the_results": {"notes": ["With 2% less and more volume (steps of 0.02 in ln V), and the shape and atoms relaxed, the pressure changes by +3.25 and −2.97 GPa, which is a bulk modulus of 155 GPa. Each 1% of volume changes a by 0.29%, b by 0.32% and c by 0.39%.", "The r²SCAN gap changes by +171 meV when squeezed and by −169 meV when stretched, so dE/d ln V is −8.48 eV and dE/dP is 54.6 meV per GPa.", "The least direct gap changes by +174 meV when squeezed and by −173 meV when stretched, so its dE/d ln V is −8.67 eV and its dE/dP is 55.8 meV per GPa.", "The remaining notes are on the crystal's structure and ground state.", "Only estimates put some other structures of this formula higher, so one may still be lower. They rest partly on a stored DFT result in the DFT code's r²SCAN+rVV10, shifted by a fit to the scale of the DFT code's r²SCAN, and partly on structures that a learned potential relaxed, and DFT didn't."]}, "run_times": {"this_property": ["r²SCAN relaxation in a fixed cell, 6 runs (22 atoms, 5×5×5 k-mesh): from 7 s (1 step) to 17 s (4 steps) on 16 vCPUs, summing to 71 s.", "r²SCAN single point with band energies (22 atoms, 45 k-points, bands at 20 k-points): 16 s on 4 vCPUs (AMD EPYC).", "r²SCAN single point with band energies, 2 runs (22 atoms, bands at 39 k-points): 10 s (3×3×3 k-mesh) and 13 s (45 k-points) on 16 vCPUs.", "Together these used 26 vCPU-minutes."]}}